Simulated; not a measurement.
{"formula": "Rb3NaPa2Te6", "space_group": "C2/m", "property": "refractive index and optical absorption", "method": {"name": "r²SCAN+rVV10 by independent particles, moved to HSE06's gap, without excitons, local fields, phonons or spin–orbit coupling", "program": "dft", "known_error": "We have no test on magnets, and in our tests on 54 other crystals with direct gaps over 1.2 eV, it missed the refractive index measured below the gap by 3% on average."}, "notes": ["Spin–orbit coupling, which is left out, splits a partly filled f shell, and may change the gap and this spectrum markedly.", "The onsets share the error of HSE06's gap. We have no test on such magnets, and in our tests on four magnetic dioxides of actinides HSE06 missed the measured gap by 0.3 eV on average.", "Coordinates of k are in the reciprocal axes of the conventional cell.", "The remaining notes are on the crystal's structure and ground state.", "Few compounds of Pa have been made, so a missing competing phase is likelier than usual.", "A partly filled 5f shell has several states in r²SCAN, and a calculation can end in one that is up to 0.1 eV per atom above the lowest, with another gap and another ranking of the magnetic orders.", "With moments on an open 5f shell, the gap in r²SCAN+rVV10 was typically one to two thirds of HSE06's in our tests, both without spin–orbit coupling, which may narrow them.", "With spin–orbit coupling a gap in r²SCAN+rVV10 is usually too narrow, so it needn't be nearer the real one than the gap without.", "r²SCAN+rVV10 can choose the wrong magnetic order, or give one to a crystal that really has none."], "caution": "Some of these results are doubtful; see the notes after them.", "structure": {"cell": {"a": 7.978, "b": 13.813, "c": 8.782, "beta": 107.51}, "sites": [["Rb", "2a", 0, 0, 0], ["Rb", "4g", 0, 0.3415, 0], ["Na", "2d", 0, 0.5, 0.5], ["Pa", "4h", 0, 0.1676, 0.5], ["Te", "4i", 0.2173, 0, 0.7013], ["Te", "8j", 0.2445, 0.3243, 0.706]], "relaxed_in": "r²SCAN+rVV10", "starting_structure": "a calculated one from the Alexandria database"}, "values": {"refractive_index_at_long_wavelengths": 2.24, "electronic_permittivity": 5.01, "refractive_index_at_589_nm": 2.36, "refractive_index_at_589_nm_by_polarisation": {"perpendicular to the ab plane": 2.27, "along b": 2.41, "along a": 2.41}, "birefringence_at_long_wavelengths": 0.108, "birefringence_at_589_nm": 0.145, "abbe_number": null, "onset_of_direct_absorption_at_1_per_μm_eV": 2.92, "onset_above_band_gap_eV": 0.39, "onset_of_direct_absorption_at_10_per_μm_eV": 3.8, "direct_absorption_at_589_nm_per_μm": 0, "efficiency_of_an_ideal_solar_cell_0.5_μm_thick_by_direct_absorption_percent": 5.3}, "ground_state": {"method": "r²SCAN+rVV10", "program": "dft", "energy_above_hull_meV_per_atom": 0, "magnetic_order": "antiferromagnetic"}, "notes_on_the_results": {"notes": ["Every transition is moved up by 1.60 eV, which makes the least direct gap 2.53 eV, as in HSE06. That is also its band gap.", "The transition across r²SCAN+rVV10's least direct gap, at the zone-boundary point k = (0.5, 0.5, −0.5), is forbidden or nearly so: its Kane energy 2|p|²/m is under 0.01 eV. The first transition at that point whose mean Kane energy is 1 eV or more lies 1.94 eV higher.", "Direct absorption that is under 1 per μm, but can still matter in a thick piece, begins at the least direct gap of 2.53 eV.", "Some polarisation reaches 1 per μm at 2.57 eV, but from 2.61 to 2.90 eV none does, and only at 2.96 eV do they all. The first polarisation lies at 3° from a and the last along a, 2° apart. In between, the strongest absorption falls back to 0.00 per μm, at 2.82 eV.", "Up to 10 eV, the mean ε₂, smoothed by 0.1 eV, has peaks of 7.9 at 4.6 eV, 6.7 at 7.2 eV and 7.0 at 8.3 eV.", "The mean index rises by 0.1264 from 656 to 486 nm, for an Abbe number of 10.8, which doesn't count, since the crystal absorbs at or near those wavelengths.", "Sunlight (AM1.5G) offers 5.8 mA/cm² above the band gap of 2.53 eV, of which a film 500 nm thick on a mirror, with no reflection at its front, absorbs 2.6. With only the radiative loss of a perfect absorber with that gap, a film's efficiency would be 5.3%. That is as uncertain as the absorption near the edge.", "The shift exceeds the gap that it corrects, so the strength of the absorption near the edge is uncertain. Where that absorption is strong, the index is uncertain too, even at long wavelengths. In a magnet one shift for all transitions is crude, and those within an ion's own shell, which colour many such crystals, are missing. With Pa, spin–orbit coupling could lower the edge by anything from almost nothing to about 1.2 eV, and no value from this spectrum is corrected for that. If p, d or f levels of Pa and Te form a band edge, spin–orbit coupling mixes them, which can brighten a weak or forbidden transition, though not one that parity forbids, and can shrink the spread between polarisations. r²SCAN+rVV10 misplaces the f levels of Pa, so the transitions from or to them are unreliable.", "A weaker band lies below the main absorption, and the onset at 1 per μm may be either's.", "The remaining notes are on the crystal's structure and ground state.", "The ground state's moments on protactinium are the spins alone, without the orbital moments that spin–orbit coupling brings. The real moments on protactinium, and their order, may be quite different, or they may vanish."]}, "run_times": {"this_property": ["HSE06 single point with band energies (12 atoms, 3×3×3 k-mesh, bands at 6 k-points, spin-polarised): 8.2 min on 16 vCPUs (Intel Xeon).", "HSE06 single point with band energies (12 atoms, 3×3×3 k-mesh, bands at 6 k-points, spin-polarised): 7.6 min on 32 vCPUs (Intel Xeon).", "PBEsol+U single point, 2 runs (12 atoms, 8 k-points, spin-polarised): 26 s to 3.5 min each on 4 vCPUs (Intel Xeon).", "PBEsol+U search for the lowest filling of the orbitals (12 atoms, 8 k-points, spin-polarised, light settings): 7.0 min on 4 vCPUs (Intel Xeon).", "r²SCAN+rVV10 single point with independent-particle optics, 2 runs (12 atoms, 100 k-points, spin-polarised): 68 s (1 k-point for the optics, 46 empty bands) and 25 min (102 empty bands, k·p interpolation between the k-points) on 16 vCPUs.", "Together these used 14 vCPU-hours."]}}